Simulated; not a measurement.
{"formula": "Ba3InPu2O9", "space_group": "P-3m1", "property": "relaxed structure and formation energy", "method": {"name": "r²SCAN", "program": "dft", "known_error": "On compounds of Pa to Cm in our tests, with or without rVV10, it missed over 50 measured formation enthalpies by 0.07 to 0.08 eV per atom and 147 volumes by 2.2% on average."}, "notes": ["A learned potential took the relaxation's first steps, and DFT finished it. No distortion of lower symmetry was looked for, except any that an order of spins or orbitals brings, so the crystal may be unstable against one.", "The values with spin–orbit coupling rest on a further run, with no atom moved and the spins started along c. All the others leave it out. With Pa to Cm we haven't tested the coupling's effect on the formation energy against measurement, and it can differ much between functionals and between programs.", "The hull is built from a list of measured and predicted phases of these elements, in the same method. Most of those were relaxed by a learned potential and then loosely by DFT, which in a few left the potential's cell as it was.", "In our tests the cohesive energies of Th to Cm missed by up to 1 eV per atom.", "The density takes Pu's mass number as 244.", "A label such as Ba1 counts that element's sites, in the structure's order.", "The formation energy is relative to bcc Ba, tetragonal In, distorted δ-Pu (not its usual form, antiferromagnetic in r²SCAN, unlike the real metal) and O₂ molecules.", "Our list of phases has no other structure of this formula, so none was compared.", "A partly filled 5f shell has several states in r²SCAN, and a calculation can end in one that is up to 0.1 eV per atom above the lowest, with another gap and another ranking of the magnetic orders.", "The moments on plutonium are the spins alone, without the orbital moment, which opposes the spin and is usually as large or larger. The real moments on plutonium, and their order, may be quite different, or they may vanish.", "Plutonium has no stable isotope, so this crystal is radioactive.", "r²SCAN can give a metal moments that are too large, or that the real one lacks, and can choose the wrong order."], "caution": "Some of these results are doubtful; see the notes after them.", "structure": {"cell": {"a": 6.093, "c": 7.503}, "sites": [["Ba", "1a", 0, 0, 0], ["Ba", "2d", "1/3", "2/3", 0.3445], ["In", "1b", 0, 0, 0.5], ["Pu", "2d", "1/3", "2/3", 0.8284], ["O", "3e", 0.5, 0, 0], ["O", "6i", 0.1671, 0.8329, 0.6661]], "relaxed_in": "r²SCAN", "before_relaxation": {"source": "a calculated one from the Alexandria database", "space_group": "P-3m1", "cell": {"a": 6.138, "c": 7.55}, "sites": [["Ba", "1a", 0, 0, 0], ["Ba", "2d", "1/3", "2/3", 0.3454], ["In", "1b", 0, 0, 0.5], ["Pu", "2d", "1/3", "2/3", 0.8309], ["O", "3e", 0.5, 0, 0], ["O", "6i", 0.1681, 0.8319, 0.6676]]}}, "values": {"formation_energy_eV_per_atom": -3.0, "energy_above_hull_meV_per_atom": 25, "cohesive_energy_eV_per_atom": 5.7, "band_gap_eV": 0.0, "states_at_fermi_level_per_eV_per_atom": 0.26, "unenhanced_sommerfeld_coefficient_mJ_per_K2_per_mol_of_atoms": 0.6, "density_g_per_cm3": 7.98, "volume_Å3_per_atom": 16.08, "magnetic_order": "ferromagnetic", "kind_of_order_is_decided_in_this_method": false, "net_moment_μB_per_formula_unit": 7.0, "formation_energy_with_spin_orbit_eV_per_atom": -3.039, "band_gap_with_spin_orbit_eV": 0.0, "states_at_fermi_level_with_spin_orbit_per_eV_per_atom": 0.25, "dimensions_of_bonding": 3, "is_polar": false, "nearest_neighbours_Å": {"Pu–O": 2.14, "In–O": 2.16, "Ba–O": 2.98}, "neighbours": {"Ba1": "12 O (6 at 3.05 and 6 at 3.06 Å) [BaO₁₂ cuboctahedron]", "Ba2": "12 O (3 at 2.98, 6 at 3.05 and 3 at 3.13 Å) [BaO₁₂ cuboctahedron]", "In": "6 O at 2.16 Å [InO₆ octahedron]", "Pu": "6 O (3 at 2.14 and 3 at 2.18 Å) [PuO₆ octahedron]", "O1": "2 Pu at 2.18 Å (180° apart) and 4 Ba (2 at 3.05 and 2 at 3.13 Å)", "O2": "1 Pu at 2.14 Å, 1 In at 2.16 Å and 4 Ba (1 at 2.98, 2 at 3.05 and 1 at 3.06 Å)"}, "shortest_distances_of_other_pairs_Å": {"Ba–Pu": 3.63, "Ba–In": 3.71}, "lowest_mixture_of_other_formulas": [{"formula": "Ba2InPuO6", "space_group": "I4/m", "share_of_atoms": 0.667, "formation_energy_eV_per_atom": -2.868, "structure_is_from": "Alexandria"}, {"formula": "BaPuO3", "space_group": "Pnma", "share_of_atoms": 0.333, "formation_energy_eV_per_atom": -3.34, "structure_is_from": "the Materials Project"}], "energy_above_that_mixture_meV_per_atom": 25}, "notes_on_the_results": {"notes": ["The states at the Fermi level are averaged over about 0.1 eV. Its bands overlap so little that this average may be what gives it most of them, so they and the Sommerfeld coefficient are only rough.", "Through its 12 O, Ba1 shares faces with 6 Ba, 2 In and 6 Pu, and corners with 12 Ba. Through its 12 O, Ba2 shares faces with 6 Ba, 3 In and 5 Pu, and corners with 12 Ba. Through its 6 O, In shares faces with 8 Ba, and corners with 6 Pu. Through its 6 O, Pu shares faces with 8 Ba, and corners with 3 In and 3 Pu (Pu–O–Pu 180°).", "The relaxed crystal is itself among the listed phases, one from Alexandria.", "The magnetic order is undecided, since the lowest states are too close to rank with confidence.", "A distortion to a lower symmetry strains the crystal by up to 0.2% and shifts atoms by up to 0.05 Å, which is averaged out in the structure that is given.", "Any gap is under 0.05 eV, as the valence and conduction bands touch or nearly do. r²SCAN puts the filled 5f levels of plutonium too high and the empty ones too low, which can close a gap, and then makes its magnetic order unreliable. Such salts are usually insulators, so the real crystal may well have a gap.", "With spin–orbit coupling any gap is at most 0.05 eV."]}, "run_times": {"relaxation_and_ground_state": ["The learned potential PET-OMat, first guess at the structure, which DFT may not use (15 atoms): 8 s on 4 vCPUs (AMD EPYC).", "r²SCAN single point, 4 runs (15 atoms, spin-polarised): from 29 s (36 k-points) to 1.8 min (144 k-points, light settings) on 4 vCPUs (Intel Xeon), summing to 3.8 min.", "r²SCAN single point, 20 runs (spin-polarised): from 12 s (30 atoms, 72 k-points, light settings) to 3.5 min (30 atoms, 192 k-points) on 16 vCPUs, summing to 21 min.", "r²SCAN relaxation, 5 runs (spin-polarised): from 87 s (15 atoms, 144 k-points, 6 steps) to 4.7 min (15 atoms, 144 k-points, 10 steps) on 16 vCPUs (Intel Xeon), summing to 14 min.", "r²SCAN single point with band energies, 4 runs (15 atoms, 384 k-points, spin-polarised): from 89 s (bands at 28 k-points) to 2.6 min (bands at 73 k-points) on 16 vCPUs, summing to 7.7 min.", "r²SCAN single point with density of states (15 atoms, 90 k-points, 720-point k-mesh for the density of states, spin-polarised): 38 s on 16 vCPUs (AMD EPYC).", "r²SCAN+SOC single point with density of states (15 atoms, 90 k-points, 720-point k-mesh for the density of states): 12 min on 16 vCPUs (AMD EPYC).", "r²SCAN+SOC single point with band energies (15 atoms, 90 k-points, bands at 16 k-points): 14 min on 16 vCPUs (Intel Xeon).", "Together these used 19 vCPU-hours."]}}